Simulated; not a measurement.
{"formula": "Sc5MgZn3", "space_group": "P6_3/mcm", "property": "orbital make-up of the electronic states", "method": {"name": "r²SCAN, with Löwdin's projections of the states", "program": "our DFT code", "known_error": "In our tests on 61 crystals, our DFT code and VASP agreed within 0.05 eV on a centre and 1 point on a share nine times in ten, but another choice of orbitals often changes a share by 10 to 60% of itself, and typically moves a centre by 0.1 eV, or by 0.3 for an early metal's d and 0.7 for a metal's p."}, "notes": ["Our DFT code projects the states on free atoms' orbitals, made orthogonal by Löwdin's method, and our own script averages over energy, so counts and shares are approximate.", "A shell's centre is the mean energy of the middle 80% of its filled states, over all its element's atoms, and its marks are the means around their 10% and 90% points. Its count includes its share of the bonds, so a formally empty shell has one too.", "In our tests against measurement (in arXiv:1505.05245 and arXiv:2007.11150), r²SCAN put the d states of Zn and Cd 1.6 to 3.2 eV too high.", "Energies are from the Fermi level, and states are counted down to −17 eV. A shell may have gaps between its marks, so its centre is a mean and needn't be a level. Weight in a distant band can pull a mark far out, and the centre too.", "Densities of states are of both spins, and are converged to about 5%, except beside narrow peaks and in dips. Those at the Fermi level are averaged over about 0.1 eV, so beside a steep edge they take in its tail.", "The rest of the states lies in shells that aren't named, such as most elements' outer s, or in no orbital, as between the atoms. Most metals' empty p shells aren't projected on, so their neighbours' counts and shares take in part of that weight.", "The d shell of Sc is wide enough to take in part of the neighbours' states, so its weight in the filled states and at the Fermi level can be too high."], "values": {"filled_shells": {"Sc 3d": {"electrons_per_atom": 2.1, "centre_eV": -1.05, "lower_mark_eV": -3.6, "upper_mark_eV": -0.1}, "Zn 3d": {"electrons_per_atom": 9.9, "centre_eV": -6.92, "lower_mark_eV": -7.0, "upper_mark_eV": -6.8}}, "states_at_the_fermi_level_per_eV_per_atom": 0.95, "mean_states_per_eV_per_atom_in_ranges_from_the_fermi_level": {"−1.5 to 0 eV": 0.82, "−0.3 to 0 eV": 1.2, "0 to 0.3 eV": 0.53, "0 to 1.5 eV": 0.78}, "shares_at_the_fermi_level_percent": {"Sc 3d": 77, "Zn 3d": 1, "the rest": 22}, "states_at_the_fermi_level_per_eV_per_atom_of_its_element": {"Sc 3d": 1.32, "Zn 3d": 0.017}}, "structure": {"cell": {"a": 8.283, "c": 6.104}, "sites": [["Sc", "4d", "1/3", "2/3", 0], ["Sc", "6g", 0.3225, 0, 0.25], ["Mg", "2b", 0, 0, 0], ["Zn", "6g", 0.6526, 0, 0.25]], "relaxed_in": "r²SCAN", "starting_structure": "a calculated one from the Alexandria database"}, "ground_state": {"method": "r²SCAN", "program": "our DFT code", "energy_above_hull_meV_per_atom": 46, "magnetic_order": "none"}, "notes_on_the_results": {"notes": ["Within 1.5 eV of the Fermi level the density of states, per eV and atom and averaged over about 0.1 eV, is highest (1.40) at +0.60 eV. It stays above half of that from +0.38 to +1.08 eV. Within 1.5 eV of the Fermi level it is lowest (0.28) at −1.40 eV."]}, "run_times": {"this_property": ["Our DFT code, r²SCAN single point with density of states (18 atoms, 150 k-points, 891-point k-mesh for the density of states): 24 s on 16 vCPUs (AMD EPYC)."]}}